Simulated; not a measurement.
{"formula": "Pu3HfO7", "space_group": "Cmcm", "property": "altermagnetism and spin splitting", "method": {"name": "r²SCAN+U (U = 1 eV on Pu)", "program": "dft", "known_error": "Its classing of a given order agreed with a second analysis for all 137 antiferromagnets in our tests, so it is as sure as the calculated order and structure."}, "notes": ["The values leave out spin–orbit coupling.", "The remaining notes are on the crystal's structure and ground state.", "The moments on plutonium are the spins alone, without the orbital moment, which opposes the spin and is usually as large or larger. The real moments on plutonium, and their order, may be quite different, or they may vanish.", "The ground state's band edges weren't searched for again with spin–orbit coupling, so its gap with that may be too wide. The ground state's two gaps alone don't show whether spin–orbit coupling has inverted the bands.", "r²SCAN+U can choose the wrong magnetic order, or give one to a crystal that really has none."], "values": {"is_altermagnet": false, "largest_spin_moment_within_a_sphere_μB": 4.43, "best_other_order_less_best_altermagnet_meV_per_magnetic_atom": -4.2}, "structure": {"cell": {"a": 7.59, "b": 10.796, "c": 7.668}, "sites": [["Pu", "4a", 0, 0, 0], ["Pu", "8g", 0.2336, 0.2651, 0.25], ["Hf", "4b", 0, 0.5, 0], ["O", "4c", 0, 0.1373, 0.25], ["O", "4c", 0, 0.4266, 0.25], ["O", "4c", 0, 0.869, 0.25], ["O", "16h", 0.2074, 0.3738, 0.5306]], "relaxed_in": "r²SCAN+U (U = 1 eV on Pu)", "starting_structure": "a guess, made by putting other elements into another crystal's structure, and relaxing or resizing it with learned potentials"}, "ground_state": {"method": "r²SCAN+U", "program": "dft", "energy_above_hull_meV_per_atom": 11, "magnetic_order": "antiferromagnetic"}, "notes_on_the_results": {"notes": ["In the calculated order, spins are parallel out to 3.55 Å, and opposed in all of the Pu1–Pu2 pairs at 3.77 Å and in none of the Pu1–Pu1 pairs at 3.83 Å. An element's sites are numbered as they come in the structure. The real crystal's pattern can be another.", "It isn't an altermagnet, since a translation takes one spin's atoms to the other's, which makes the two spins' bands the same at every k-point. Of the orders that were searched, the best altermagnet lies 4.2 meV per Pu higher."]}}